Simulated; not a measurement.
{"formula": "MgGa2O4", "space_group": "Fd-3m", "property": "spin–orbit splittings at the band edges", "method": {"name": "r²SCAN with spin–orbit coupling", "program": "dft", "known_error": "In our tests on 11 semiconductors with no atom heavier than tellurium, r²SCAN's split-off energies were typically 5% under the measured ones (in Carrier and Wei, arXiv:cond-mat/0403409), while its gaps are usually too narrow, and its spin splittings have had only one test against measurement (Sakano et al., arXiv:1205.3005)."}, "notes": ["The bands, and so the gap, were made self-consistent with spin–orbit coupling, with no atom moved.", "The crystal has an inversion, which with time reversal keeps every level twofold, so no band's spins are split.", "The remaining notes are on the crystal's structure and ground state.", "The gap in r²SCAN is typically 20 to 30% too narrow, by our tests."], "caution": "The crystal's structure or ground state is in some doubt; see the notes after the results.", "structure": {"origin_choice": 2, "cell": {"a": 8.339}, "sites": [["Mg", "8a", 0.125, 0.125, 0.125], ["Ga", "16d", 0.5, 0.5, 0.5], ["O", "32e", 0.2613, 0.2613, 0.2613]], "relaxed_in": "r²SCAN", "starting_structure": "a calculated one from the Open Quantum Materials Database"}, "values": {"r²SCAN_gap_without_the_coupling_eV": 4.11, "r²SCAN_gap_with_the_coupling_eV": 4.1, "valence_top_at": "Γ", "conduction_bottom_at": "Γ", "valence_spin_splitting_meV": 0, "valence_spin_splitting_coefficient_α_eV_Å": 0, "conduction_spin_splitting_meV": 0, "conduction_spin_splitting_coefficient_α_eV_Å": 0}, "ground_state": {"method": "r²SCAN", "program": "dft", "energy_above_hull_meV_per_atom": 20, "magnetic_order": "none"}, "notes_on_the_results": {"notes": ["Without the coupling, the valence edge at Γ is a threefold level. With it, the second pair of levels there lies under 1 meV lower than the first, and the third 12 meV lower. The closest fit to one threefold level has a split-off energy of 12 meV. That doesn't count as a value, since without the coupling another level lies only 233 meV beyond it, and may be among those pairs.", "Without the coupling, the conduction edge isn't a threefold level that lies clear of the other bands, so it gets no split-off energy.", "The remaining notes are on the crystal's structure and ground state.", "The crystal lies 20 meV per atom above another structure of this formula, one from OQMD in space group P4_122."]}, "run_times": {"this_property": ["r²SCAN+SOC single point with band energies (14 atoms, 4×4×4 k-mesh, with a search for the band edges over many further k-points): 4 s on 16 vCPUs (AMD EPYC)."]}}